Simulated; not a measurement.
{"formula": "NH4NiWSe4", "space_group": "P1", "property": "magnetic ground state among collinear orders", "method": {"name": "r²SCAN+rVV10", "program": "dft", "known_error": "On insulators without a U in our tests, it told rightly whether a magnet has a net moment or is an antiferromagnet in 124 of 135, missed measured ordered moments by 0.4 μB on average, and gave an order to 9 of 22 that really have none. Its competing phases and elements may have used any of our builds. Put on one zero, their energies agreed within 0.13 meV per atom in nine of ten, but about one magnetic run in fifty ended in another state."}, "notes": ["The moments are spins alone, and a site's is that within a sphere whose radius is about 0.4 of its atom's shortest bond.", "A label such as Se1 counts that element's sites, in the structure's order.", "The values with spin–orbit coupling rest on a further run, with no atom moved and the spins started along c. All the others leave it out.", "r²SCAN's large moments can open a gap in a chalcogenide or pnictide of Fe, Co or Ni that is really a metal, as FeSe is, though a real gap may also be over twice as wide."], "caution": "Some of these results are doubtful; see the notes after them.", "structure": {"cell": {"a": 5.518, "b": 6.383, "c": 6.535, "alpha": 76.96, "beta": 64.91, "gamma": 64.73}, "sites": [["N", "1a", 0, 0, 0], ["H", "1a", 0.0581, 0.0356, 0.8269], ["H", "1a", 0.1812, 0.9057, 0.0377], ["H", "1a", 0.8709, 0.905, 0.056], ["H", "1a", 0.8898, 0.1544, 0.0794], ["Ni", "1a", 0.2605, 0.4959, 0.501], ["W", "1a", 0.7543, 0.4958, 0.4992], ["Se", "1a", 0.1989, 0.1809, 0.4255], ["Se", "1a", 0.3974, 0.4012, 0.8124], ["Se", "1a", 0.62, 0.5898, 0.1824], ["Se", "1a", 0.8112, 0.8086, 0.5754]], "relaxed_in": "r²SCAN+rVV10", "starting_structure": "a calculated one from the Alexandria database"}, "values": {"magnetic_order": "antiferromagnetic", "kind_of_order_is_decided_in_this_method": true, "net_moment_μB_per_formula_unit": 0.0, "site_moments_μB": {"Ni": [0.72, -0.72], "W": [0.05, -0.05], "Se1": [0.04, -0.04], "Se2": [0.03, -0.03], "Se4": [0.04, -0.04]}, "with_spin_orbit": {"sizes_of_spin_moments_μB": {"Ni": 0.72}}, "without_it_on_the_same_k_points": {"sizes_of_spin_moments_μB": {"Ni": 0.72}}, "list_of_orders": [{"order": "the ground state's order (spins opposed in all of the Ni–Ni pairs at 5.51 Å, all at 6.39 Å, none at 6.41 Å and half at 6.53 Å)", "energy_meV_per_magnetic_atom": -3.3}, {"order": "spins opposed in all of the Ni–Ni pairs at 5.51 Å, none at 6.39 Å, all at 6.41 Å and half at 6.53 Å", "energy_meV_per_magnetic_atom": -1.7}, {"order": "parallel spins", "energy_meV_per_magnetic_atom": 0}, {"order": "spins opposed in none of the Ni–Ni pairs at 5.51 Å, none at 6.39 Å, none at 6.41 Å and all at 6.53 Å", "energy_meV_per_magnetic_atom": 3.1}]}, "ground_state": {"method": "r²SCAN+rVV10", "program": "dft", "energy_above_hull_meV_per_atom": 43}, "notes_on_the_results": {"notes": ["By their coarse meshes of k-points, the list's energies can be several meV off.", "Spins are opposed in all of the Ni–Ni pairs at 5.52 Å and in all at 6.38 Å. The spins form alternating (111) layers, 4.6 Å apart.", "This is the lowest state found from nine collinear starts. The list's distances and energies, per Ni, are from rougher runs with fewer k-points, on the structure relaxed from parallel spins. With the two compared states relaxed and with the full k-points, this state lies 4.0 meV per Ni below parallel spins. The list leaves out further states, from +5.1 up."]}}